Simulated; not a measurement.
{"formula": "AgZnGaS3", "space_group": "Cm", "property": "point defect", "of": {"defect": "Zn on Ag's site"}, "method": {"name": "HSE06 supercell at one k-point, with the atoms held where r²SCAN left them after a search in PBEsol, and corrected for its size", "program": "VASP 6.6.1, with our DFT code for the band gap and the permittivities, and pydefect 0.10.1 for the correction"}, "notes": ["Charges from +1 to −1 were calculated, in a supercell of 48 atoms whose images lie 9.5 Å apart. There, at one mean-value k-point, away from Γ, VASP relaxed twelve defect structures with PBEsol, and then, with r²SCAN, the best at each charge that the defect held. A relaxation stops, often at its first step in the second functional, once it is predicted to gain under 4 meV more in the first or 8 meV in the second, and that gain is counted. One that runs out of steps may have up to 50 meV left. The size correction (after Kumagai and Oba) uses a static permittivity of 8.6 to 9.4 by axis.", "Only the nearest neighbours are listed, so longer bonds may be left out.", "A shallow level's depth isn't the hybrid's own, since the model takes its mass and permittivity from the study in r²SCAN.", "The remaining notes are on the crystal's structure and ground state.", "r²SCAN puts Cu's and Ag's filled d levels too high, so such a compound's gap is typically 0.6 to 1.1 eV too narrow, and can close."], "structure": {"cell": {"a": 12.933, "b": 3.798, "c": 5.666, "beta": 115.86}, "sites": [["Ag", "2a", 0, 0, 0], ["Zn", "2a", 0.3326, 0, 0.3155], ["Ga", "2a", 0.6638, 0, 0.6643], ["S", "2a", 0.1777, 0, 0.4378], ["S", "2a", 0.4986, 0, 0.6981], ["S", "2a", 0.8182, 0, 0.0662]], "relaxed_in": "r²SCAN", "starting_structure": "a calculated one, made by putting other elements into a structure from the Materials Project or the Crystallography Open Database and relaxing it with the learned potential PET-OMat"}, "values": {"host_band_gap_eV": 1.93, "stable_charges": [1, 0], "transition_levels": [{"charges": "+1/0", "above_valence_band_eV": 1.9, "below_conduction_band_eV": 0.03, "kind": "shallow donor"}]}, "ground_state": {"method": "r²SCAN", "program": "our DFT code", "energy_above_hull_meV_per_atom": 22, "magnetic_order": "none"}, "notes_on_the_results": {"notes": ["VASP then ran HSE06 on two of the defect's structures and on the perfect cell, with the atoms held. Those are the states that were stable in r²SCAN or might become so, and the hybrid hasn't tested any other charge. The valence-band top is the perfect cell's highest level, moved by r²SCAN's step from its k-point to the true top, and the gap of 1.9 eV is HSE06's by our DFT code.", "As the Fermi level rises through the gap, the defect's charge goes from +1 to 0. (+1/0) is shallow: no deeper state of its electron was found, and a hydrogen-like model with a calculated band mass of 0.2 free-electron masses binds it by roughly 0.034 eV. No negative state was found to be stable in the gap.", "Counting from the valence-band top, the study from r²SCAN's energies, in the same gap, has (+1/0) shallow, about 0.034 eV from the conduction-band bottom by a hydrogen-like model.", "At a charge of +1, it has 4 S at 2.34 to 2.45 Å, where Ag had 4 S at 2.55 Å."], "on_the_method": {"known_error": "This sort of defect wasn't checked systematically, but donors' levels deeper than 0.1 eV were 0.3 eV from measured ones on average, and anion vacancies' 0.5 eV."}}, "run_times": {"this_property": ["Our DFT code, r²SCAN single point (6 atoms, 64 k-points): 4 s on 4 vCPUs (AMD EPYC 9R45).", "Our DFT code, HSE06 single point with band energies (6 atoms, 135 k-points, bands at 1 k-point): 69 s on 16 vCPUs (Intel Xeon).", "Our DFT code, r²SCAN single point with band energies (6 atoms, 135 k-points, bands at 4 k-points): 13 s on 4 vCPUs (Intel Xeon).", "Our DFT code, r²SCAN DFPT Γ-point phonons, permittivity and Born charges with their ground state (6 atoms, 200 k-points, 1,372-point k-mesh for the density and further k-points of its own for the field's response): 49 s on 16 vCPUs (AMD EPYC).", "pydefect, finite-size charge corrections, 18 runs: 1 to 3 s each on 4 vCPUs (AMD EPYC), summing to 39 s.", "Its runs, timed or not, include those on the perfect crystal, and the semilocal search for the defect's structures."]}}